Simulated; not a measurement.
{"formula": "Rb2Na(CO3)2", "space_group": "R-3m", "property": "a calculation that gave no result", "of": {"calculation": "magnetocrystalline anisotropy", "settings": {"functional": "r2SCAN", "self-consistent": false}}, "method": {"name": "magnetocrystalline anisotropy, for the crystal as relaxed in r²SCAN", "program": "dft"}, "notes": ["The remaining notes are on the crystal's structure and ground state.", "r²SCAN can give a metal moments that are too large, or that the real one lacks, and can choose the wrong order."], "caution": "The crystal's structure or ground state is in some doubt; see the notes after the results.", "structure": {"cell": {"a": 5.631, "c": 17.622}, "sites": [["Rb", "6c", 0, 0, 0.2155], ["Na", "3a", 0, 0, 0], ["C", "6c", 0, 0, 0.4104], ["O", "18h", 0.1313, 0.8687, 0.5896]], "relaxed_in": "r²SCAN", "starting_structure": "a calculated one from the Alexandria database"}, "ground_state": {"method": "r²SCAN", "program": "dft", "energy_above_hull_meV_per_atom": 15, "magnetic_order": "ferromagnetic", "kind_of_order_is_decided_in_this_method": false}, "notes_on_the_results": {"notes": ["The anisotropy is not settled, since the spins' response to spin–orbit coupling could not be solved.", "The remaining notes are on the crystal's structure and ground state.", "The magnetic order is undecided, since a rougher run with opposed spins, which are slight within the atomic spheres, ended near or below parallel spins and wasn't followed up.", "The ground state's Fermi level lies about 0.1 eV above a gap of about 0.4 eV, with 1 electron between them for every 11 atoms, and about 0.3 eV below a gap of about 5.2 eV, with 1 hole between them for every 11 atoms. The crystal's carriers and moments are those of holes in its anions' p bands. A functional without exact exchange spreads such holes too far, and so can a hybrid on the same symmetric structure. A real crystal would probably trap them, on single anions or in bonds between two, and not be a magnetic metal."]}, "run_times": {"this_calculation": ["r²SCAN single point with force-theorem magnetic anisotropy, stopped by an error (11 atoms, 245 k-points, spin-polarised): 24 s on 16 vCPUs (Intel Xeon)."]}}